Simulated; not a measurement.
{"formula": "Na2MgIrO4", "space_group": "P2/m", "property": "relaxed structure and formation energy", "method": {"name": "r²SCAN", "program": "Our DFT code, and our DFT code for spin–orbit coupling, in r²SCAN's locally collinear form", "known_error": "On oxides and halides in our tests, it missed measured formation enthalpies by 0.07 eV per atom and volumes by 1% on average. Its competing phases and elements may have used any of our builds. Put on one zero, their energies agreed within 0.13 meV per atom in nine of ten, but about one magnetic run in fifty ended in another state."}, "notes": ["A learned potential took the relaxation's first steps, and DFT finished it. No distortion of lower symmetry was looked for, except any that an order of spins or orbitals brings, so the crystal may be unstable against one.", "The values with spin–orbit coupling rest on a further run, with no atom moved and the spins started along c. All the others leave it out. In our tests on six compounds, our DFT code and VASP differed by 0.01 eV per atom on average in the coupling's effect on the formation energy.", "The hull is built from a list of measured and predicted phases of these elements, in the same method. Most of those were relaxed by a learned potential and then loosely by DFT, which in a few left the potential's cell as it was.", "In our tests the cohesive energies of 22 transition metals missed by 0.4 eV per atom on average, and a compound carries its elements' errors in proportion.", "A label such as Na1 counts that element's sites, in the structure's order.", "The formation energy is relative to bcc Na, hcp Mg, fcc Ir and O₂ molecules.", "Our list of phases has no other structure of this formula, so none was compared.", "Its two gaps alone don't show whether spin–orbit coupling has inverted the bands.", "Without a U, r²SCAN can turn an insulating oxide or halide with moments into a metal.", "The magnetic orders were compared without spin–orbit coupling, which is strong on Ir, and can change which is lowest.", "r²SCAN can give a metal moments that are too large, or that the real one lacks, and can choose the wrong order."], "caution": "Some of these results are doubtful; see the notes after them.", "values": {"formation_energy_eV_per_atom": -1.772, "energy_above_hull_meV_per_atom": 6, "cohesive_energy_eV_per_atom": 4.57, "band_gap_eV": 0.0, "states_at_fermi_level_per_eV_per_atom": 0.29, "unenhanced_sommerfeld_coefficient_mJ_per_K2_per_mol_of_atoms": 0.68, "density_g_per_cm3": 6.3, "volume_Å3_per_atom": 10.75, "magnetic_order": "ferromagnetic", "kind_of_order_is_decided_in_this_method": false, "net_moment_μB_per_formula_unit": 1.0, "formation_energy_with_spin_orbit_eV_per_atom": -1.795, "band_gap_with_spin_orbit_eV": 0.06, "dimensions_of_bonding": 3, "is_polar": false, "nearest_neighbours_Å": {"Ir–O": 2.02, "Mg–O": 2.1, "Na–O": 2.32}, "neighbours": {"Na1": "6 O (2 at 2.38 and 4 at 2.40 Å) [NaO₆ octahedron, angles 81 to 99°]", "Na2": "6 O (2 at 2.32 and 4 at 2.35 Å) [NaO₆ octahedron, angles 79 to 101°]", "Mg": "6 O at 2.10 Å [MgO₆ octahedron, angles 83 to 97°]", "Ir": "6 O (2 at 2.02 and 4 at 2.05 Å) [IrO₆ octahedron, angles 80 to 100°]", "O1": "1 Ir at 2.02 Å, 2 Mg at 2.10 Å and 3 Na (2 at 2.35 and 1 at 2.38 Å)", "O2": "2 Ir at 2.05 Å, 1 Mg at 2.10 Å and 3 Na (1 at 2.32 and 2 at 2.40 Å)"}, "shortest_distances_of_other_pairs_Å": {"Na–Na": 3.05, "Mg–Ir": 3.05, "Na–Mg": 3.13, "Na–Ir": 3.13, "Mg–Mg": 3.14, "Ir–Ir": 3.14}, "lowest_mixture_of_other_formulas": [{"formula": "Na3IrO4", "space_group": "C2/m", "share_of_atoms": 0.667, "formation_energy_eV_per_atom": -1.464, "structure_is_from": "our own calculations"}, {"formula": "MgO", "space_group": "Fm-3m", "share_of_atoms": 0.25, "formation_energy_eV_per_atom": -2.973, "structure_is_from": "the Materials Project"}, {"formula": "IrO2", "space_group": "P4_2/mnm", "share_of_atoms": 0.062, "formation_energy_eV_per_atom": -0.949, "structure_is_from": "the Materials Project"}, {"formula": "Ir", "share_of_atoms": 0.021}], "energy_above_that_mixture_meV_per_atom": 6}, "structure": {"cell": {"a": 5.238, "b": 3.135, "c": 5.539, "beta": 109.01}, "sites": [["Na", "1a", 0, 0, 0], ["Na", "1e", 0.5, 0.5, 0], ["Mg", "1f", 0, 0.5, 0.5], ["Ir", "1g", 0.5, 0, 0.5], ["O", "2m", 0.242, 0, 0.704], ["O", "2n", 0.2786, 0.5, 0.3006]], "relaxed_in": "r²SCAN", "before_relaxation": {"source": "a calculated one from the Alexandria database", "space_group": "P2/m", "cell": {"a": 5.307, "b": 3.17, "c": 5.63, "beta": 108.81}, "sites": [["Na", "1a", 0, 0, 0], ["Na", "1e", 0.5, 0.5, 0], ["Mg", "1f", 0, 0.5, 0.5], ["Ir", "1g", 0.5, 0, 0.5], ["O", "2m", 0.2421, 0, 0.7035], ["O", "2n", 0.2793, 0.5, 0.302]]}}, "notes_on_the_results": {"notes": ["The states at the Fermi level are averaged over about 0.1 eV. Its bands overlap so little that this average may be what gives it most of them, so they and the Sommerfeld coefficient are only rough.", "Through its 6 O, Na1 shares edges with 6 Na, 4 Mg and 2 Ir, and corners with 6 Ir. Through its 6 O, Na2 shares edges with 6 Na, 2 Mg and 4 Ir, and corners with 6 Mg. Through its 6 O, Mg shares edges with 6 Na, 2 Mg and 4 Ir, and corners with 6 Na. Through its 6 O, Ir shares edges with 6 Na, 4 Mg and 2 Ir, and corners with 6 Na.", "The magnetic order is undecided, since the lowest states are too close to rank with confidence.", "It has no gap, as the valence and conduction bands overlap, by at least 0.11 eV.", "Spin–orbit coupling takes its largest spin moment from 0.47 to 0.08 μB.", "The run with the coupling has a gap of 0.06 eV, and the ground state has none without it, where one under 0.05 eV counts as none. The spins' common axis was held where it started, and another may be lower in energy.", "With spin–orbit coupling, Ir's spin density can point many ways within each atom, and r²SCAN has no unique form for that. The run with it takes the locally collinear form, which follows the spin's direction at each point. The gap and Ir's spin can depend strongly on that choice, and on the code. The projected form, which is our DFT code's default and takes only the spin along one axis, tends to give narrower gaps, and the multicollinear form wider ones. None is known to be the most accurate. We haven't tested this form's energies or densities of states against another code."]}, "run_times": {"relaxation_and_ground_state": ["The learned potential PET-MAD, first guess at the structure, which DFT may not use (8 atoms): 12 s on 4 vCPUs (AMD EPYC).", "Our DFT code, r²SCAN single point, 8 runs (8 atoms): from 5 s (224 k-points, light settings) to 8 s (240 k-points, spin-polarised, light settings) on 4 vCPUs (AMD EPYC), summing to 60 s.", "Our DFT code, r²SCAN single point, 13 runs (spin-polarised): from 4 s (16 atoms, 120 k-points, light settings) to 24 s (16 atoms, 512 k-points) on 16 vCPUs, summing to 2.0 min.", "Our DFT code, r²SCAN relaxation, 3 runs (spin-polarised, 5 steps): from 21 s (8 atoms, 420 k-points) to 28 s (16 atoms, 216 k-points) on 16 vCPUs (Intel Xeon), summing to 71 s.", "Our DFT code, r²SCAN single point with band energies, 7 runs (8 atoms, 1,024 k-points, spin-polarised): from 7 s (bands at 11 k-points) to 32 s (bands at 702 k-points) on 16 vCPUs, summing to 1.9 min.", "Our DFT code, r²SCAN single point with band energies (8 atoms, 252 k-points, bands at 21 k-points, with the density of states on a finer mesh, spin-polarised): 3.0 min on 4 vCPUs (Intel Xeon).", "Our DFT code, r²SCAN+SOC single point with band energies (8 atoms, 252 k-points, bands at 21 k-points, with a search for the band edges over many further k-points, with the density of states on a finer mesh): 4.5 min on 4 vCPUs (Intel Xeon).", "Together these used 1.9 vCPU-hours."]}}